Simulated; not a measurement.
{"formula": "CaMoO4", "space_group": "I4_1/a", "property": "point defect", "of": {"defect": "Ca on Mo's site"}, "method": {"name": "DD-RSH-CAM supercell at one k-point, with the atoms relaxed from where r²SCAN left them after a search in PBEsol, and corrected for its size, with r²SCAN's changes of energy in a larger supercell of 144 atoms", "program": "VASP 6.6.1, with our DFT code for the band gap and the permittivities, and pydefect 0.10.1 for the correction", "known_error": "This sort of defect wasn't checked systematically, but donors' levels deeper than 0.1 eV were 0.4 eV from measured ones on average, and anion vacancies' 0.2 eV; those tests had no larger supercell and no relaxation in the hybrid."}, "notes": ["Charges from +4 to −4 were calculated, in a supercell of 60 atoms whose images lie 10.0 Å apart. There, at one mean-value k-point, away from Γ, VASP relaxed 41 defect structures with PBEsol, and then, with r²SCAN, the best at each charge that the defect held. A relaxation stops, often at its first step in the second functional, once it is predicted to gain under 4 meV more in the first or 8 meV in the second, and that gain is counted. One that runs out of steps may have up to 50 meV left. The size correction (after Kumagai and Oba) uses a static permittivity of 9.5 to 11.6 by axis.", "This Ca has no valence electron left to give once the defect's charge is −4, so at −2 the further holes are on the host's atoms. Only the nearest neighbours are listed, so longer bonds may be left out.", "The remaining notes are on the crystal's structure and ground state.", "In a wide-gap oxide of Ti, V, Nb, Ta, Mo or W, the gap in r²SCAN is typically 0 to 15% below the measured edge of absorption, by our tests."], "caution": "Some of these results are doubtful; see the notes after them.", "structure": {"origin_choice": 2, "cell": {"a": 5.226, "c": 11.382}, "sites": [["Ca", "4a", 0, 0.25, 0.125], ["Mo", "4b", 0, 0.25, 0.625], ["O", "16f", 0.1505, 0.0075, 0.7098]], "relaxed_in": "r²SCAN", "starting_structure": "a measured one from the Crystallography Open Database"}, "values": {"host_band_gap_eV": 6.81, "stable_charges": null, "transition_levels": [{"charges": "+4/+3", "above_valence_band_eV": 1.39, "below_conduction_band_eV": 5.41}, {"charges": "+3/+2", "above_valence_band_eV": 2.32, "below_conduction_band_eV": 4.49}, {"charges": "+2/+1", "above_valence_band_eV": 3.06, "below_conduction_band_eV": 3.75}, {"charges": "+1/-1", "above_valence_band_eV": null, "below_conduction_band_eV": null}, {"charges": "-1/-2", "above_valence_band_eV": 4.0, "below_conduction_band_eV": 2.81}, {"charges": "-2/-3", "above_valence_band_eV": 4.31, "below_conduction_band_eV": 2.5}, {"charges": "-3/-4", "above_valence_band_eV": 4.38, "below_conduction_band_eV": 2.42}]}, "ground_state": {"method": "r²SCAN", "program": "our DFT code", "energy_above_hull_meV_per_atom": 0, "magnetic_order": "none"}, "notes_on_the_results": {"notes": ["VASP then relaxed the perfect cell and nine of the defect's structures in DD-RSH-CAM, on the same lattice. The perfect cell's atoms moved by up to 0.03 Å, which gained 0.96 eV, and the defect's structures were given the same moves beforehand. The valence-band top is the perfect cell's highest level, moved by r²SCAN's step from its k-point to the true top. The gap of 6.81 eV is DD-RSH-CAM's by our DFT code on r²SCAN's structure, plus the 0.38 eV by which relaxing widened it at the cell's k-point. DD-RSH-CAM's share of exact exchange falls from 100% at short range to 27% at long range, which is the inverse of the crystal's electronic permittivity, and is half way between at 0.3 Å. Where a band edge is made of d levels whose shell isn't full, DD-RSH-CAM's gap can be far too wide: by 1 to 3 eV in the monoxides from MnO to NiO (Liu et al., 2020, J. Phys.: Condens. Matter 32, 015502). In our tests it is 0.7 eV too wide in TiO₂, whose shell is empty, and in LiCoO₂, whose cobalt has no moment, it is 6.5 eV where HSE06 gives 4.2.", "At a charge of 0 it was run only without spin, between two states that have spin. So a lower state there may have been missed, and the level that skips it isn't settled.", "With r²SCAN, VASP also relaxed the states that are stable or nearly so in a larger supercell, of 144 atoms whose images lie 12.5 Å apart, and corrected them likewise. That changed their energies by +0.13 eV at +4, −0.02 eV at +3, −0.03 eV at +2, +0.34 eV at +1, +0.40 eV at 0, +0.18 eV at −1, +0.14 eV at −2, +0.33 eV at −3 and +0.39 eV at −4. DD-RSH-CAM wasn't run in that cell, and its energies at those charges are given the same changes. A still larger cell might move a level by up to as much again, either way.", "As the Fermi level rises through the gap, the defect's charge seems to go from +4 to +3, then +2, then +1, then −1, then −2, then −3, then −4. (+4/+3) lies 1.39 eV above the valence-band top and 5.41 eV below the conduction-band bottom. (+3/+2) lies 2.32 eV above the valence-band top and 4.49 eV below the conduction-band bottom. (+2/+1) lies 3.06 eV above the valence-band top and 3.75 eV below the conduction-band bottom. (+1/−1) isn't settled, and came out 3.29 eV above the valence-band top and 3.52 eV below the conduction-band bottom. It takes more than one electron at once (negative U), and there the charge 0 lies 0.11 eV higher. (−1/−2) lies 4.00 eV above the valence-band top and 2.81 eV below the conduction-band bottom. (−2/−3) lies 4.31 eV above the valence-band top and 2.50 eV below the conduction-band bottom. (−3/−4) lies 4.38 eV above the valence-band top and 2.42 eV below the conduction-band bottom.", "Counting from the valence-band top, the study from r²SCAN's energies, in HSE06's gap of 4.9 eV, has (+4/+3) at 0.31 eV; (+3/+2) at 1.35 eV; (+2/+1) at 1.62 eV; (+1/0) at 1.93 eV; (0/−1) at 1.99 eV; (−1/−2) at 2.57 eV; (−2/−4) at 3.03 eV. That puts (+4/+3) 4.58 eV, (+3/+2) 3.53 eV, (+2/+1) 3.26 eV, (+1/0) 2.95 eV, (0/−1) 2.89 eV, (−1/−2) 2.32 eV and (−2/−4) 1.85 eV below HSE06's conduction-band bottom.", "At a charge of −4, it has 8 O at 2.25 to 2.72 Å, where Mo had 4 O at 1.75 Å. At a charge of −3, with one unpaired electron and 83% of the atoms' spin on one O, it has 5 O at 2.22 to 2.55 Å, where Mo had 4 O at 1.75 Å. At a charge of −2, it has 6 O at 2.18 to 2.52 Å, where Mo had 4 O at 1.75 Å, and lies 0.3 Å off the site, and one O atom has moved 1.6 Å off its site, and two O have formed a bond of 1.44 Å. At a charge of −1, with one unpaired electron and 92% of the atoms' spin on two O, it has 6 O at 2.13 to 2.44 Å, where Mo had 4 O at 1.75 Å, and lies 0.5 Å off the site, and one O atom has moved 1.7 Å off its site, and two O have formed a bond of 1.31 Å. At a charge of +1, with one unpaired electron and 81% of the atoms' spin on one O, it has 6 O at 2.18 to 2.47 Å, where Mo had 4 O at 1.75 Å, and lies 0.5 Å off the site, and one O atom has moved 1.7 Å off its site, and two O have formed a bond of 1.40 Å.", "At a charge of 0 it can rearrange, but the best such structure that was found misses being stable by 0.11 eV where it comes nearest: it has 6 O at 2.12 to 2.45 Å, where Mo had 4 O at 1.75 Å, and lies 0.5 Å off the site, and one O atom has moved 1.8 Å off its site, and two O have formed a bond of 1.40 Å.", "The defect's own relaxation in DD-RSH-CAM gained 0.25 eV at +4, 0.15 eV at +3, 0.32 eV at +2, 0.39 eV at +1, 0.23 eV at 0, 0.10 eV at −1, 0.07 eV at −2, 0.26 eV at −3 and 0.08 eV at −4.", "The following capture's numbers are only for information, and aren't settled, since one of its two states isn't counted as stable. At a charge of +1 the defect can capture an electron from the conduction-band bottom, which frees 3.41 eV. The atoms then move, by 4.7 amu^½ Å in mass-weighted distance, and give 1.84 eV to phonons, so the emission peaks at 1.57 eV. Of that relaxation, 0.37 eV is the correction for the cell's size, mostly for the ions' polarisation beyond it. The motion and its forces are only those within the cell. By the forces that set off that motion, the phonons' mean energy is 46 meV, and so the Huang–Rhys factor is 40. That makes the band 0.69 eV wide at half its height in the cold, and 0.81 eV at 300 K. The two states' parabolas cross 0.33 eV up, which is the classical barrier to capture without light. Any error in DD-RSH-CAM's gap passes into these energies. This capture is at the level (+1/0), 3.40 eV above the valence-band top and 3.41 eV below the conduction-band bottom. That isn't among the levels above, since the state at a charge of 0 misses being stable by 0.11 eV where it comes nearest. In that state, it has 6 O at 2.12 to 2.45 Å, where Mo had 4 O at 1.75 Å, and lies 0.5 Å off the site, and one O atom has moved 1.8 Å off its site, and two O have formed a bond of 1.40 Å.", "In r²SCAN another spin lay about as low at a charge of +4. The hybrid wasn't run with that spin, so such a charge may be more stable than it seems here.", "The charge −3 is stable by only 0.04 eV, which is within this method's error, so it may not be stable at all. In the study in r²SCAN, the last hole at a charge of +4 is bound hardly more deeply, if at all, than one that traps itself in the perfect crystal, which gains 0.41 eV with its self-interaction avoided. So it may belong or pass to the host, and that charge may not be stable.", "The remaining notes are on the crystal's structure and ground state.", "Learned potentials relaxed some other structures of this formula and put them higher, and DFT didn't calculate them, so one may still be lower."]}, "run_times": {"this_property": ["Our DFT code, r²SCAN DFPT permittivity and Born charges with their ground state (12 atoms, 75 k-points, further k-points of its own for the field's response): 8 s on 16 vCPUs (AMD EPYC).", "Our DFT code, RPA@r²SCAN dielectric matrix at one q-point with its ground state (12 atoms, 9 k-points, 648 empty bands, 150 eV screening cutoff): 10 s on 16 vCPUs (AMD EPYC).", "Our DFT code, DD-RSH-CAM single point (12 atoms, 32 k-points): 19 s on 16 vCPUs (AMD EPYC).", "Our DFT code, DD-RSH-CAM's screened stand-in single point with band energies (12 atoms, 32 k-points, bands at 2 k-points): 29 s on 16 vCPUs (AMD EPYC).", "Our DFT code, r²SCAN single point (12 atoms, 75 k-points): 8 s on 4 vCPUs (AMD EPYC).", "Our DFT code, HSE06 single point with band energies (12 atoms, 32 k-points, bands at 2 k-points): 21 s on 16 vCPUs (AMD EPYC).", "Our DFT code, r²SCAN single point with band energies (12 atoms, 128 k-points, bands at 4 k-points): 6 s on 4 vCPUs (AMD EPYC).", "Our DFT code, r²SCAN DFPT Γ-point phonons, permittivity and Born charges with their ground state (12 atoms, 75 k-points, further k-points of its own for the field's response): 16 s on 16 vCPUs (AMD EPYC).", "pydefect, finite-size charge corrections, 60 runs: 2 to 4 s each on 4 vCPUs, summing to 2.3 min.", "Its runs, timed or not, include those on the perfect crystal, and the semilocal search for the defect's structures."]}}